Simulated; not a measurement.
{"formula": "HfRh", "space_group": "Pm-3m", "property": "the elastic constants, and the bulk, shear and Young's moduli, in a hybrid", "method": {"name": "small strains in a hybrid, starting from the crystal as relaxed in PBE0", "program": "dft", "run_in": "PBE0", "as_run": ["There are no reliable elastic constants in PBE0. By its stresses some strain costs next to nothing, or lowers the energy. That shows little in a magnet with next to no gap, since in our tests of HSE06 this calculation made 3 of 14 such crystals seem unstable, bcc Fe and fcc Ni among them."], "in_general": "The crystal is strained slightly along each independent direction, in the hybrid that relaxed it and its own magnetic order. Each cell's atoms are relaxed on a coarse k-mesh, and r²SCAN's change of stress on a fine one corrects for that, except in a magnetic or correlated insulator, or where a strain nearly closes r²SCAN's gap. The moduli are Hill's means at 0 K. The DFT code relaxes the crystal and each strained cell's atoms, and gives the stresses. Our own scripts combine them and fit the constants."}, "caution": "Some of these results are doubtful; see the notes after them.", "values": {"bulk_modulus_in_GPa": null, "shear_modulus_in_GPa": null, "Young's_modulus_in_GPa": null}, "structure": {"cell": {"a": 3.258}, "sites": [["Hf", "1a", 0, 0, 0], ["Rh", "1b", 0.5, 0.5, 0.5]], "relaxed_in": "PBE0", "starting_structure": "a measured one from the Crystallography Open Database"}, "notes_on_the_results": {"notes": ["There are no reliable elastic constants in PBE0. By its stresses some strain costs next to nothing, or lowers the energy. That shows little in a magnet with next to no gap, since in our tests of HSE06 this calculation made 3 of 14 such crystals seem unstable, bcc Fe and fcc Ni among them.", "A linear fit to the stresses all the same gives, in GPa, C₁₁ = 151, C₁₂ = 203, C₄₄ = 59.9 (atoms relaxed under strains of about 2%). By those the crystal would be mechanically unstable. These numbers may be far off, and don't count as results."]}, "run_times": {"this_calculation": ["r²SCAN relaxation in a fixed cell for the elastic constants, 6 runs (2 atoms, 25×25×25 k-mesh, spin-polarised, 1 step): 15 to 78 s each on 16 vCPUs, summing to 3.6 min.", "PBE0 relaxation in a fixed cell for the elastic constants, 3 runs (2 atoms, 1,372 k-points, spin-polarised, 1 step): 1.7 to 7.0 min each on 16 vCPUs, summing to 15 min.", "r²SCAN single point for the elastic constants, 12 runs (2 atoms, spin-polarised): from 7 s (1,372 k-points) to 42 s (25×25×25 k-mesh) on 4 vCPUs (AMD EPYC), summing to 5.0 min.", "r²SCAN single point for the elastic constants, 4 runs (2 atoms, 25×25×25 k-mesh, spin-polarised): 59 to 92 s each on 16 vCPUs (Intel Xeon), summing to 5.2 min.", "PBE0 single point for the elastic constants, 3 runs (2 atoms, 2,048 k-points, spin-polarised): 5.8 to 7.2 min each on 16 vCPUs (AMD EPYC), summing to 20 min.", "Together these used 12 vCPU-hours."]}}